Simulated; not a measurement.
{"material": "amorphous B₅₈Si₄₂ oxynitride with 28% N", "family": "silicate glasses and oxynitrides", "design": {"base": "B", "second": "Si", "second_percent": 42, "third": null, "third_percent": 0, "fourth": null, "fourth_percent": 0, "nitrogen": 28}, "nominal_atomic_percent": {"B": 23.2, "N": 16.8, "O": 43.2, "Si": 16.8}, "method": "One cell of this glass, which learned potentials quenched from the melt and DFT then relaxed. One cell's values scatter about the glass's. Springs kept the hot anions from pairing. So fast a quench leaves more disorder than a real glass has, and the composition may really crystallise or unmix. VASP then calculated the cells in r²SCAN+rVV10 at one k-point, without spin. A cell counts as relaxed if no force is over 0.15 eV/Å. A learned potential proposes how the ions follow a strain or a field, and directions in which it slides are pinned. That can leave one cell's modulus a fifth too high. The moduli are Voigt's averages, an upper bound. Neighbours are counted within 1.32 times the cation's usual distance to its three nearest anions, and their means are over the cations. The mean bond length averages each kind of bond's median. The formation energy is from the elements' crystals and molecules, whose runs had their own cutoff and k-meshes, with no correction. The electrons' responses are plain r²SCAN's. The spectrum is of independent electrons on a finer mesh, with the empty bands raised by HSE06's shift. Tauc's line is fitted where α is 30,000 to 200,000 per cm, and no gap is given where it ends well below the cells' lowest transitions. The index is at 633 nm, from ε∞ in a finite field, with that spectrum's dispersion.", "check_against_measurements": {"summary": "Against measurements on dense films and bulk glasses of oxides and oxynitrides, this method's mean error, and its root-mean-square error in a change, were: density 1% low and 5% (45 cases); Young's modulus 18% low and 21% (29 cases); index 1% high and 3% (34 cases); dielectric constant κ 3% low and 37% (76 cases); Tauc gap 13% low and 23% (31 cases, and 1 with no value). Over amorphous materials of all sorts, they were 1% high and 2% for 50 bond lengths, and 1% high and 13% for 53 coordination numbers. No formation energy or thermal conductivity was compared.", "properties": {"density": {"bar": "met", "least_change_taken_as_resolved": "12%"}, "Young's modulus": {"bar": "missed, with an error in a change of 21% (23% among films), against a bar of 11% and 64% for predicting no change", "least_change_taken_as_resolved": "26%"}, "refractive index": {"bar": "missed, with an error in a change of 4.1% among films, against a bar of 3.5% and 19% for predicting no change", "least_change_taken_as_resolved": "7%"}, "dielectric constant κ": {"bar": "missed, with an error in a change of 37% (45% among films), against a bar of 15% and 90% for predicting no change", "least_change_taken_as_resolved": "57%"}, "Tauc gap": {"bar": "missed, with an error in a change of 23%, against a bar of 9% and 39% for predicting no change", "least_change_taken_as_resolved": "26%"}, "mean bond length": {"bar": "missed, with an error in a change of 2.7% among films, against a bar of 2% and 22% for predicting no change", "least_change_taken_as_resolved": "4%"}, "mean coordination number": {"bar": "missed, with an error in a change of 13% (15% among films), against a bar of 10% and 69% for predicting no change", "least_change_taken_as_resolved": "17%"}}}, "atoms_in_the_cell": {"B": 24, "N": 16, "O": 44, "Si": 16}, "density_g_per_cm3": 2.161, "youngs_modulus_gpa": 64.388, "mean_coordination": 3.375, "mean_bond_length_angstrom": 1.526, "formation_energy_ev_per_atom": -2.184, "static_dielectric_constant": 4.247, "refractive_index": 1.59, "tauc_gap_ev": 5.039, "bulk_modulus_gpa": 39.388, "shear_modulus_gpa": 26.226, "electronic_dielectric_constant": 2.486, "hse06_gap_between_levels_at_gamma_ev": 5.606, "failures": [], "structure_from_the_learned_potential": {"cubic_cell_side_angstrom": 10.759, "positions_angstrom": {"B": [[5.929, 2.891, 1.828], [3.996, 7.855, 1.018], [3.242, 9.847, 1.924], [4.73, 8.828, 8.513], [6.201, 6.953, 1.879], [7.498, 0.773, 0.912], [1.324, 7.311, 2.143], [6.823, 0.203, 9.262], [0.016, 2.794, 5.873], [8.215, 7.818, 1.536], [10.019, 2.131, 8.142], [1.413, 4.574, 9.522], [6.467, 0.629, 6.894], [0.878, 9.617, 1.172], [5.473, 5.11, 6.708], [5.431, 7.019, 10.14], [2.925, 2.775, 8.899], [5.29, 0.705, 1.782], [2.363, 6.503, 0.049], [0.498, 1.634, 3.565], [8.314, 10.075, 2.794], [7.259, 10.523, 4.857], [4.155, 3.808, 3.386], [2.21, 2.775, 4.464]], "N": [[2.477, 5.518, 9.746], [7.211, 10.594, 7.877], [7.585, 6.487, 1.544], [5.887, 7.189, 3.293], [10.578, 1.764, 6.856], [8.5, 0.059, 1.636], [3.921, 9.8, 7.932], [9.133, 3.265, 8.463], [5.479, 7.996, 9.123], [8.148, 8.633, 2.757], [5.33, 7.372, 0.835], [10.697, 10.227, 0.27], [7.742, 0.296, 10.319], [4.189, 5.561, 7.327], [6.353, 1.54, 1.473], [4.343, 10.675, 2.03]], "O": [[0.112, 5.065, 3.789], [9.008, 4.157, 0.635], [0.082, 0.644, 4.421], [10.465, 1.33, 9.18], [8.242, 5.382, 9.248], [6.511, 4.048, 1.462], [4.772, 2.901, 2.586], [4.272, 5.155, 3.188], [5.693, 5.3, 5.374], [6.934, 0.799, 5.647], [2.015, 10.304, 1.507], [8.89, 5.449, 6.74], [6.715, 9.269, 4.99], [1.68, 3.34, 8.957], [3.4, 3.406, 4.459], [3.151, 7.628, 10.681], [3.033, 1.435, 8.652], [10.437, 7.155, 5.514], [1.829, 5.763, 5.751], [1.389, 9.799, 8.77], [0.612, 8.376, 1.655], [5.504, 0.534, 9.553], [1.684, 6.316, 1.23], [1.548, 10.257, 6.292], [9.686, 3.371, 5.303], [6.487, 4.486, 7.442], [8.155, 0.06, 3.914], [8.446, 4.353, 3.126], [10.386, 2.512, 2.976], [8.63, 8.375, 0.368], [1.437, 7.161, 3.493], [2.415, 7.813, 7.219], [9.525, 9.683, 8.941], [9.611, 10.105, 6.37], [4.066, 3.492, 9.072], [3.926, 7.133, 5.144], [5.285, 1.274, 7.153], [1.313, 3.042, 5.477], [5.241, 5.686, 9.877], [1.852, 1.907, 3.47], [8.455, 8.036, 7.236], [0.142, 4.902, 9.837], [3.438, 8.463, 2.101], [7.93, 6.949, 4.931]], "Si": [[9.378, 4.359, 9.836], [3.084, 6.559, 6.409], [2.283, 9.405, 7.48], [4.413, 0.646, 8.361], [0.131, 10.546, 9.411], [8.96, 6.936, 6.148], [9.825, 3.838, 3.746], [0.124, 0.283, 6.007], [7.17, 8.018, 4.023], [0.748, 6.279, 4.649], [4.013, 5.128, 8.998], [7.92, 4.823, 1.653], [8.628, 9.608, 7.569], [8.077, 4.579, 7.822], [4.91, 6.21, 4.245], [8.979, 9.969, 0.212]]}}, "structure_relaxed_by_dft": {"cubic_cell_side_angstrom": 10.794, "positions_angstrom": {"B": [[5.974, 2.882, 1.86], [4.01, 7.884, 1.017], [3.247, 9.884, 1.92], [4.744, 8.853, 8.556], [6.209, 6.974, 1.882], [7.528, 0.757, 0.923], [1.316, 7.357, 2.146], [6.843, 0.207, 9.291], [0.018, 2.826, 5.899], [8.24, 7.834, 1.53], [10.042, 2.136, 8.151], [1.408, 4.593, 9.547], [6.494, 0.602, 6.913], [0.869, 9.662, 1.174], [5.483, 5.14, 6.729], [5.457, 7.065, 10.175], [2.93, 2.795, 8.916], [5.311, 0.689, 1.793], [2.365, 6.535, 0.036], [0.508, 1.638, 3.588], [8.362, 10.089, 2.798], [7.305, 10.55, 4.863], [4.189, 3.817, 3.42], [2.22, 2.799, 4.487]], "N": [[2.471, 5.541, 9.773], [7.235, 10.616, 7.909], [7.597, 6.501, 1.538], [5.908, 7.204, 3.301], [10.603, 1.784, 6.864], [8.532, 0.032, 1.633], [3.918, 9.825, 7.989], [9.149, 3.271, 8.487], [5.529, 8.038, 9.151], [8.177, 8.642, 2.757], [5.354, 7.416, 0.84], [10.724, 10.26, 0.267], [7.753, 0.29, 10.354], [4.201, 5.598, 7.35], [6.382, 1.527, 1.492], [4.35, 10.707, 2.045]], "O": [[0.122, 5.076, 3.792], [9.036, 4.173, 0.632], [0.12, 0.633, 4.444], [10.494, 1.321, 9.18], [8.267, 5.396, 9.278], [6.548, 4.04, 1.475], [4.84, 2.896, 2.66], [4.289, 5.167, 3.199], [5.7, 5.324, 5.392], [6.992, 0.78, 5.675], [2.02, 10.344, 1.495], [8.903, 5.476, 6.778], [6.735, 9.301, 4.976], [1.678, 3.35, 8.992], [3.413, 3.43, 4.487], [3.18, 7.645, 10.702], [3.053, 1.453, 8.666], [10.466, 7.156, 5.524], [1.841, 5.788, 5.755], [1.383, 9.81, 8.811], [0.596, 8.431, 1.69], [5.519, 0.549, 9.571], [1.678, 6.374, 1.218], [1.556, 10.29, 6.34], [9.724, 3.418, 5.329], [6.499, 4.51, 7.465], [8.218, 0.038, 3.926], [8.486, 4.374, 3.126], [10.409, 2.511, 3.016], [8.638, 8.399, 0.355], [1.434, 7.184, 3.497], [2.417, 7.835, 7.239], [9.542, 9.715, 8.995], [9.658, 10.152, 6.422], [4.067, 3.525, 9.091], [3.938, 7.16, 5.155], [5.294, 1.231, 7.153], [1.318, 3.054, 5.499], [5.237, 5.731, 9.906], [1.858, 1.939, 3.485], [8.507, 8.068, 7.258], [0.131, 4.917, 9.857], [3.432, 8.492, 2.091], [7.952, 6.984, 4.958]], "Si": [[9.403, 4.367, 9.864], [3.094, 6.584, 6.421], [2.29, 9.427, 7.522], [4.421, 0.64, 8.382], [0.13, 10.579, 9.447], [8.99, 6.954, 6.17], [9.855, 3.855, 3.761], [0.136, 0.295, 6.037], [7.197, 8.036, 4.027], [0.753, 6.294, 4.652], [4.016, 5.165, 9.025], [7.946, 4.842, 1.654], [8.663, 9.639, 7.607], [8.089, 4.592, 7.851], [4.925, 6.234, 4.252], [9.001, 9.994, 0.186]]}}, "run_times": ["melt and quench on the learned potential PET-MAD-S 1.6 (with VASP's single points, to correct its pressure), 6 runs (100 atoms): 7,195 to 9,076 s each on 4 vCPUs (AMD EPYC).", "r²SCAN+rVV10 relaxation in VASP, 6 runs (100 atoms): 307 to 617 s each on 16 vCPUs (AMD EPYC, Intel Xeon).", "r²SCAN response to a field in VASP, 4 runs (100 atoms): 978 to 1,528 s each on 16 vCPUs (AMD EPYC, Intel Xeon).", "r²SCAN+rVV10 force constants in VASP, 4 runs (100 atoms): 411 to 1,035 s each on 16 vCPUs (AMD EPYC, Intel Xeon).", "r²SCAN+rVV10 elastic constants in VASP, 6 runs (100 atoms): 543 to 1,218 s each on 16 vCPUs (AMD EPYC, Intel Xeon).", "HSE06 levels in VASP, 4 runs (100 atoms): 118 to 184 s each on 16 vCPUs (AMD EPYC).", "r²SCAN optical spectrum in VASP, 4 runs (100 atoms): 421 to 679 s each on 16 vCPUs (AMD EPYC, Intel Xeon).", "r²SCAN response to a field in VASP (again, by damped steps, as the Born charges had missed their sum rule) (100 atoms): 1,214 s on 16 vCPUs (Intel Xeon)."]}